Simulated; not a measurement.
{"formula": "SmBO3", "space_group": "P-1", "property": "infrared spectrum", "method": {"name": "r²SCAN, from the harmonic vibrations at Γ and the Born charges", "program": "our DFT code", "known_error": "In our tests of r²SCAN on 200 measured infrared and Raman lines of 41 crystals, half of the frequencies were within 1.6% and nine in ten within 7%, soft ones worst, but no intensity was compared with a measurement; none of those tests used our PAW files with 4f in the core."}, "notes": ["By symmetry, the optical modes are 30Ag, seen in Raman spectra alone; and 27Au, seen in infrared spectra alone.", "Only a few kinds of bond are examined in naming a mode's motion, so it may also stretch others.", "The lines are at their harmonic, transverse frequencies. Stability away from Γ wasn't calculated. Intensities are areas, averaged over directions and for a mole of the formula as it's written. A relative one has the largest as 100, and is null where symmetry forbids the line. Only the main shares of the kinetic energy are given.", "The remaining notes are on the crystal's structure and ground state.", "A measured crystal that otherwise matches it is reported with a distortion to a lower symmetry, which the calculated one lacks.", "A real form can lie above another if it is made at high pressure or temperature. DFT can also misrank two forms, as r²SCAN puts rutile above anatase, and hcp Co above bcc.", "Sm is calculated as trivalent, with its 4f electrons held in the core, so their moment and levels are left out. Its PAW file is pslibrary's, regenerated with an added f projector that was set by agreement with VASP.", "Sm's empty 4f level may really lie below the conduction band, and narrow the gap.", "The gap in r²SCAN is usually too narrow, unless a real 4f level lies inside it."], "caution": "The crystal's structure or ground state is in some doubt; see the notes after the results.", "values": {"infrared_active_lines": 27, "strongest_line_cm-1": 1338, "its_intensity_km_per_mol": 1052, "total_intensity_km_per_mol": 4525, "highest_polar_longitudinal_frequency_cm-1": 1463, "lines": [{"frequency_cm-1": 78, "symmetry": "Ag", "relative_intensity": null, "raman_active": true, "kinetic_energy": "Sm 79%, O 18%"}, {"frequency_cm-1": 87, "symmetry": "Ag", "relative_intensity": null, "raman_active": true, "kinetic_energy": "Sm 87%"}, {"frequency_cm-1": 95, "symmetry": "Au", "relative_intensity": 4, "raman_active": false, "kinetic_energy": "O 59%, Sm 34%"}, {"frequency_cm-1": 109, "symmetry": "Ag", "relative_intensity": null, "raman_active": true, "kinetic_energy": "Sm 77%, O 19%"}, {"frequency_cm-1": 113, "symmetry": "Au", "relative_intensity": 0, "raman_active": false, "kinetic_energy": "Sm 77%, O 19%"}, {"frequency_cm-1": 121, "symmetry": "Ag", "relative_intensity": null, "raman_active": true, "kinetic_energy": "Sm 79%, O 16%"}, {"frequency_cm-1": 124, "symmetry": "Au", "relative_intensity": 3, "raman_active": false, "kinetic_energy": "Sm 74%, O 25%"}, {"frequency_cm-1": 150, "symmetry": "Au", "relative_intensity": 1, "raman_active": false, "kinetic_energy": "O 54%, Sm 43%"}, {"frequency_cm-1": 151, "symmetry": "Ag", "relative_intensity": null, "raman_active": true, "kinetic_energy": "Sm 73%, O 26%"}, {"frequency_cm-1": 154, "symmetry": "Ag", "relative_intensity": null, "raman_active": true, "kinetic_energy": "Sm 91%"}, {"frequency_cm-1": 167, "symmetry": "Au", "relative_intensity": 2, "raman_active": false, "kinetic_energy": "O 50%, Sm 48%"}, {"frequency_cm-1": 175, "symmetry": "Ag", "relative_intensity": null, "raman_active": true, "kinetic_energy": "Sm 52%, O 46%"}, {"frequency_cm-1": 198, "symmetry": "Au", "relative_intensity": 11, "raman_active": false, "kinetic_energy": "O 72%, Sm 22%"}, {"frequency_cm-1": 207, "symmetry": "Ag", "relative_intensity": null, "raman_active": true, "kinetic_energy": "O 88%"}, {"frequency_cm-1": 210, "symmetry": "Au", "relative_intensity": 13, "raman_active": false, "kinetic_energy": "O 78%, Sm 16%", "motion": "stretches Sm–O"}, {"frequency_cm-1": 225, "symmetry": "Au", "relative_intensity": 25, "raman_active": false, "kinetic_energy": "O 74%, Sm 19%", "motion": "stretches Sm–O"}, {"frequency_cm-1": 228, "symmetry": "Ag", "relative_intensity": null, "raman_active": true, "kinetic_energy": "O 84%", "motion": "stretches Sm–O"}, {"frequency_cm-1": 236, "symmetry": "Ag", "relative_intensity": null, "raman_active": true, "kinetic_energy": "O 86%", "motion": "turns BO₃ groups"}, {"frequency_cm-1": 252, "symmetry": "Ag", "relative_intensity": null, "raman_active": true, "kinetic_energy": "O 82%", "motion": "shifts BO₃ groups"}, {"frequency_cm-1": 275, "symmetry": "Au", "relative_intensity": 10, "raman_active": false, "kinetic_energy": "O 82%", "motion": "stretches Sm–O"}, {"frequency_cm-1": 276, "symmetry": "Ag", "relative_intensity": null, "raman_active": true, "kinetic_energy": "O 77%, B 16%", "motion": "shifts BO₃ groups"}, {"frequency_cm-1": 285, "symmetry": "Ag", "relative_intensity": null, "raman_active": true, "kinetic_energy": "O 81%", "motion": "shifts BO₃ groups"}, {"frequency_cm-1": 287, "symmetry": "Au", "relative_intensity": 1, "raman_active": false, "kinetic_energy": "O 80%", "motion": "shifts BO₃ groups"}, {"frequency_cm-1": 292, "symmetry": "Au", "relative_intensity": 14, "raman_active": false, "kinetic_energy": "O 82%", "motion": "stretches Sm–O"}, {"frequency_cm-1": 301, "symmetry": "Ag", "relative_intensity": null, "raman_active": true, "kinetic_energy": "O 84%", "motion": "shifts BO₃ groups"}, {"frequency_cm-1": 304, "symmetry": "Au", "relative_intensity": 9, "raman_active": false, "kinetic_energy": "O 87%", "motion": "stretches Sm–O"}, {"frequency_cm-1": 324, "symmetry": "Ag", "relative_intensity": null, "raman_active": true, "kinetic_energy": "O 87%", "motion": "stretches Sm–O"}, {"frequency_cm-1": 326, "symmetry": "Au", "relative_intensity": 22, "raman_active": false, "kinetic_energy": "O 80%", "motion": "stretches Sm–O"}, {"frequency_cm-1": 340, "symmetry": "Ag", "relative_intensity": null, "raman_active": true, "kinetic_energy": "O 88%", "motion": "turns BO₃ groups"}, {"frequency_cm-1": 350, "symmetry": "Au", "relative_intensity": 3, "raman_active": false, "kinetic_energy": "O 97%", "motion": "turns BO₃ groups"}, {"frequency_cm-1": 367, "symmetry": "Au", "relative_intensity": 1, "raman_active": false, "kinetic_energy": "O 90%", "motion": "stretches Sm–O"}, {"frequency_cm-1": 375, "symmetry": "Ag", "relative_intensity": null, "raman_active": true, "kinetic_energy": "O 95%", "motion": "turns BO₃ groups"}, {"frequency_cm-1": 400, "symmetry": "Ag", "relative_intensity": null, "raman_active": true, "kinetic_energy": "O 94%", "motion": "turns BO₃ groups"}, {"frequency_cm-1": 559, "symmetry": "Au", "relative_intensity": 1, "raman_active": false, "kinetic_energy": "O 90%", "motion": "bends BO₃ groups"}, {"frequency_cm-1": 573, "symmetry": "Ag", "relative_intensity": null, "raman_active": true, "kinetic_energy": "O 90%", "motion": "bends BO₃ groups"}, {"frequency_cm-1": 578, "symmetry": "Au", "relative_intensity": 0, "raman_active": false, "kinetic_energy": "O 90%", "motion": "bends BO₃ groups"}, {"frequency_cm-1": 584, "symmetry": "Ag", "relative_intensity": null, "raman_active": true, "kinetic_energy": "O 89%", "motion": "bends BO₃ groups"}, {"frequency_cm-1": 643, "symmetry": "Ag", "relative_intensity": null, "raman_active": true, "kinetic_energy": "O 90%", "motion": "bends BO₃ groups"}, {"frequency_cm-1": 657, "symmetry": "Au", "relative_intensity": 0, "raman_active": false, "kinetic_energy": "O 85%", "motion": "bends BO₃ groups"}, {"frequency_cm-1": 667, "symmetry": "Ag", "relative_intensity": null, "raman_active": true, "kinetic_energy": "O 90%", "motion": "bends BO₃ groups"}, {"frequency_cm-1": 671, "symmetry": "Au", "relative_intensity": 4, "raman_active": false, "kinetic_energy": "O 89%", "motion": "bends BO₃ groups"}, {"frequency_cm-1": 720, "symmetry": "Au", "relative_intensity": 20, "raman_active": false, "kinetic_energy": "B 80%, O 20%", "motion": "bends BO₃ groups"}, {"frequency_cm-1": 729, "symmetry": "Ag", "relative_intensity": null, "raman_active": true, "kinetic_energy": "B 75%, O 25%", "motion": "bends BO₃ groups"}, {"frequency_cm-1": 734, "symmetry": "Ag", "relative_intensity": null, "raman_active": true, "kinetic_energy": "B 74%, O 26%", "motion": "bends BO₃ groups"}, {"frequency_cm-1": 740, "symmetry": "Au", "relative_intensity": 5, "raman_active": false, "kinetic_energy": "B 71%, O 29%", "motion": "bends BO₃ groups"}, {"frequency_cm-1": 941, "symmetry": "Au", "relative_intensity": 0, "raman_active": false, "kinetic_energy": "O 97%", "motion": "stretches B–O symmetrically"}, {"frequency_cm-1": 947, "symmetry": "Ag", "relative_intensity": null, "raman_active": true, "kinetic_energy": "O 99%", "motion": "stretches B–O symmetrically"}, {"frequency_cm-1": 949, "symmetry": "Au", "relative_intensity": 1, "raman_active": false, "kinetic_energy": "O 97%", "motion": "stretches B–O symmetrically"}, {"frequency_cm-1": 954, "symmetry": "Ag", "relative_intensity": null, "raman_active": true, "kinetic_energy": "O 98%", "motion": "stretches B–O symmetrically"}, {"frequency_cm-1": 1175, "symmetry": "Au", "relative_intensity": 54, "raman_active": false, "kinetic_energy": "B 73%, O 27%", "motion": "stretches B–O antisymmetrically"}, {"frequency_cm-1": 1179, "symmetry": "Au", "relative_intensity": 75, "raman_active": false, "kinetic_energy": "B 73%, O 27%", "motion": "stretches B–O antisymmetrically"}, {"frequency_cm-1": 1194, "symmetry": "Ag", "relative_intensity": null, "raman_active": true, "kinetic_energy": "B 73%, O 27%", "motion": "stretches B–O antisymmetrically"}, {"frequency_cm-1": 1194, "symmetry": "Ag", "relative_intensity": null, "raman_active": true, "kinetic_energy": "B 73%, O 27%", "motion": "stretches B–O antisymmetrically"}, {"frequency_cm-1": 1328, "symmetry": "Au", "relative_intensity": 49, "raman_active": false, "kinetic_energy": "B 73%, O 27%", "motion": "stretches B–O antisymmetrically"}, {"frequency_cm-1": 1333, "symmetry": "Ag", "relative_intensity": null, "raman_active": true, "kinetic_energy": "B 75%, O 25%", "motion": "stretches B–O antisymmetrically"}, {"frequency_cm-1": 1338, "symmetry": "Au", "relative_intensity": 100, "raman_active": false, "kinetic_energy": "B 73%, O 27%", "motion": "stretches B–O antisymmetrically"}, {"frequency_cm-1": 1347, "symmetry": "Ag", "relative_intensity": null, "raman_active": true, "kinetic_energy": "B 74%, O 26%", "motion": "stretches B–O antisymmetrically"}]}, "structure": {"cell": {"a": 6.234, "b": 6.487, "c": 6.492, "alpha": 93.09, "beta": 107.91, "gamma": 107.44}, "sites": [["Sm", "2i", 0.0589, 0.3455, 0.271], ["Sm", "2i", 0.4377, 0.2178, 0.8133], ["B", "2i", 0.0228, 0.7861, 0.2405], ["B", "2i", 0.4905, 0.2712, 0.2763], ["O", "2i", 0.0304, 0.0261, 0.7706], ["O", "2i", 0.0891, 0.3636, 0.6464], ["O", "2i", 0.1499, 0.717, 0.1281], ["O", "2i", 0.3752, 0.3845, 0.1279], ["O", "2i", 0.3781, 0.8343, 0.7971], ["O", "2i", 0.4541, 0.2661, 0.4708]], "relaxed_in": "r²SCAN", "starting_structure": "a measured one from the Crystallography Open Database"}, "ground_state": {"method": "r²SCAN", "program": "our DFT code", "energy_above_hull_meV_per_atom": 10, "magnetic_order_without_4f_moments": "none"}, "notes_on_the_results": {"notes": ["The Born charges, as means over directions and each element's atoms, are 3.94 for Sm, 2.22 for B and −2.06 for O. A line's dipole needn't follow from the mean Born charges, since their principal values run from 0.72 to 3.27 for B and from −3.33 to −1.05 for O.", "The remaining notes are on the crystal's structure and ground state.", "The crystal's relaxation began in space group P1 with 20 atoms in the primitive cell, and ended within 0.03 Å of the higher symmetry of space group P-1.", "The crystal lies 10 meV per atom above another structure of this formula, one built by analogy with a form of GdBO₃, in space group C2/c."]}, "run_times": {"this_property": ["Our DFT code, r²SCAN DFPT Γ-point phonons, permittivity and Born charges with their ground state (20 atoms, 48 k-points): 15 min on 16 vCPUs (AMD EPYC)."]}}